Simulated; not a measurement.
{"formula": "GeSF2", "space_group": "Pnna", "property": "Bader charges", "method": {"name": "r²SCAN+rVV10, with Bader's analysis of the density", "program": "our DFT code", "known_error": "In our tests on over 100 crystals, our DFT code's and VASP's mean charges of an element differed by 0.01 e in the median, and by about 0.3 e at most, in perchlorates, where our DFT code's match a calculation with all the electrons."}, "notes": ["A Bader charge is not an oxidation state: in a salt it's usually smaller, and in an alloy it also counts how the atoms share the space.", "Our own script averages the atoms' charges, and gives any maximum of the density on a bond between two like atoms of a non-metal or metalloid to those atoms.", "The remaining notes are on the crystal's structure and ground state.", "The gap of a halide in r²SCAN+rVV10 is typically 25 to 35% too narrow, by our tests."], "structure": {"cell": {"a": 5.794, "b": 4.618, "c": 10.921}, "sites": [["Ge", "4c", 0.25, 0, 0.143], ["S", "4d", -0.0038, 0.25, 0.25], ["F", "8e", 0.0963, 0.7285, 0.4501]], "relaxed_in": "r²SCAN+rVV10", "starting_structure": "a calculated one from the Alexandria database"}, "values": {"mean_charges_e": {"Ge": 2.06, "S": -0.67, "F": -0.7}, "mean_basin_volumes_Å3": {"Ge": 9.8, "S": 30.5, "F": 16.2}}, "ground_state": {"method": "r²SCAN+rVV10", "program": "our DFT code", "energy_above_hull_meV_per_atom": 31, "magnetic_order": "none"}, "run_times": {"this_property": ["Our DFT code, r²SCAN+rVV10 single point with Bader charges (16 atoms, 140 k-points): 16 s on 16 vCPUs (Intel Xeon)."]}}